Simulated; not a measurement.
{"formula": "Ag6PdF12", "space_group": "R-3", "property": "orbital make-up of the electronic states", "method": {"name": "r²SCAN, with Löwdin's projections of the states", "program": "our DFT code", "known_error": "In our tests on 61 crystals, our DFT code and VASP agreed within 0.05 eV on a centre and 1 point on a share nine times in ten, but another choice of orbitals often changes a share by 10 to 60% of itself, and typically moves a centre by 0.1 eV, or by 0.3 for an early metal's d and 0.7 for a metal's p."}, "notes": ["Our DFT code projects the states on free atoms' orbitals, made orthogonal by Löwdin's method, and our own script averages over energy, so counts and shares are approximate.", "A shell's centre is the mean energy of the middle 80% of its filled states, over all its element's atoms, and its marks are the means around their 10% and 90% points. Its count includes its share of the bonds, so a formally empty shell has one too.", "What a shell has below the lowest energy that is counted, as in the 2s bands of N, O and F, is left out, so its count can be short.", "Energies are from the Fermi level, and states are counted down to −12 eV. A shell may have gaps between its marks, so its centre is a mean and needn't be a level. Weight in a distant band can pull a mark far out, and the centre too.", "Densities of states are of both spins, and are converged to about 5%, except beside narrow peaks and in dips. Those at the Fermi level are averaged over about 0.1 eV, so beside a steep edge they take in its tail.", "The rest of the states lies in shells that aren't named, such as most elements' outer s, or in no orbital, as between the atoms. Most metals' empty p shells aren't projected on, so their neighbours' counts and shares take in part of that weight.", "The remaining notes are on the crystal's structure and ground state.", "Without a U, r²SCAN can turn an insulating oxide or halide with moments into a metal.", "r²SCAN can give a metal moments that are too large, or that the real one lacks, and can choose the wrong order."], "structure": {"cell": {"a": 10.103, "c": 9.454}, "sites": [["Ag", "18f", 0.044, 0.2507, 0.6516], ["Pd", "3a", 0, 0, 0], ["F", "18f", 0.0194, 0.233, 0.4007], ["F", "18f", 0.0534, 0.1802, 0.8841]], "relaxed_in": "r²SCAN", "starting_structure": "a calculated one from the Alexandria database"}, "values": {"filled_shells": {"Ag 4d": {"electrons_per_atom": 9.7, "centre_eV": -1.84, "lower_mark_eV": -4.3, "upper_mark_eV": -0.8}, "Pd 4d": {"electrons_per_atom": 7.7, "centre_eV": -4.34, "lower_mark_eV": -7.2, "upper_mark_eV": -1.6}, "F 2p": {"electrons_per_atom": 5.6, "centre_eV": -4.37, "lower_mark_eV": -6.1, "upper_mark_eV": -1.8}}, "states_at_the_fermi_level_per_eV_per_atom": 0.42, "mean_states_per_eV_per_atom_in_ranges_from_the_fermi_level": {"−1.5 to 0 eV": 0.84, "−0.3 to 0 eV": 0.38, "0 to 0.3 eV": 0.35, "0 to 1.5 eV": 0.21}, "shares_at_the_fermi_level_percent": {"Ag 4d": 64, "F 2p": 29, "Pd 4d": 3, "the rest": 4}, "states_at_the_fermi_level_per_eV_per_atom_of_its_element": {"Ag 4d": 0.86, "Pd 4d": 0.21, "F 2p": 0.19}}, "ground_state": {"method": "r²SCAN", "program": "our DFT code", "energy_above_hull_meV_per_atom": 3, "magnetic_order": "ferromagnetic"}, "notes_on_the_results": {"notes": ["Within 1.5 eV of the Fermi level the density of states, per eV and atom and averaged over about 0.1 eV, is highest (2.17) at the lower end of that range. Within 1.5 eV of the Fermi level it is lowest (0.000) at the upper end of that range.", "The remaining notes are on the crystal's structure and ground state.", "The ground state's Fermi level lies about 0.3 eV below a gap of about 0.6 eV, with 2 holes between them for every 19 atoms."]}, "run_times": {"this_property": ["Our DFT code, r²SCAN single point with density of states (19 atoms, 6×6×6 k-mesh, 10×10×10 k-mesh for the density of states, spin-polarised): 84 s on 16 vCPUs (AMD EPYC)."]}}